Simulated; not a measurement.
{"formula": "Y2AgAuO4", "space_group": "P-6m2", "property": "phonon spectrum", "method": {"name": "harmonic phonons by finite displacements in r²SCAN", "program": "The DFT code for the forces and phonopy 4.13 for the interpolation, with our own scripts for the force constants and sums", "known_error": "In our tests of r²SCAN on insulators without moments, the highest optical frequency at Γ, without any longitudinal shift, was typically 1.3% from the measured one (91 crystals) and the entropy at 298 K 1.2% (62), with nine in ten within about 6 and 4%, but one soft polar mode was 30% too low."}, "notes": ["The force constants are from frozen waves at 8 distinct wavevectors, on a superlattice that is at least 14 Å across.", "The LO–TO splitting is from Born charges and ε∞ found by perturbation theory with r²SCAN.", "The optical frequencies at Γ are without the shift of the longitudinal modes.", "The sums over the modes are given whether or not the crystal survives to each temperature, and leave out anharmonicity and thermal expansion.", "An instability between the calculated wavevectors could be missed, as could a weak one to a uniform strain.", "The Debye temperature is that of a Debye spectrum with the same mean frequency, and can lie far from the usual one, which rests on the sound waves.", "The dispersion's lines are in the reciprocal axes of the conventional cell, and run from Γ up to the wave that doubles the primitive cell. A point with * is interpolated, which is least sure for the lowest branches, and can make a real mode imaginary. At ζ = 0 the longitudinal modes have their shift for that direction.", "The values leave out spin–orbit coupling.", "The remaining notes are on the crystal's structure and ground state.", "r²SCAN puts Cu's and Ag's filled d levels too high, so such a compound's gap is typically 0.8 to 1.5 eV too narrow, and can close.", "With spin–orbit coupling a gap in r²SCAN is usually too narrow, so it needn't be nearer the real one than the gap without."], "structure": {"cell": {"a": 3.529, "c": 12.233}, "sites": [["Ag", "1a", 0, 0, 0], ["Y", "2h", "1/3", "2/3", 0.2528], ["Au", "1f", "2/3", "1/3", 0.5], ["O", "2g", 0, 0, 0.1682], ["O", "2i", "2/3", "1/3", 0.3348]], "relaxed_in": "r²SCAN", "starting_structure": "a calculated one from the Open Quantum Materials Database"}, "values": {"has_imaginary_modes": false, "highest_frequency_cm-1": 680, "optical_frequencies_at_gamma_cm-1": [28, 28, 67, 67, 93, 93, 142, 179, 215, 302, 302, 325, 325, 374, 374, 396, 396, 519, 606, 656, 668], "highest_longitudinal_frequency_at_gamma_cm-1": 680, "frequencies_at_zone_boundary_cm-1": {"A": [15, 15, 16, 16, 75, 81, 81, 84, 84, 95, 203, 226, 312, 312, 312, 312, 381, 381, 393, 393, 606, 645, 656, 680], "L": [35, 48, 58, 62, 78, 81, 117, 145, 147, 149, 282, 284, 333, 343, 345, 353, 353, 378, 450, 463, 523, 554, 581, 595], "M": [36, 54, 58, 60, 62, 92, 117, 144, 149, 149, 282, 286, 333, 333, 348, 350, 362, 378, 449, 461, 527, 552, 581, 595]}, "dispersion_cm-1": {"(ζ, 0, 0)": {"ζ = 0": [0, 0, 0, 28, 28, 67, 67, 93, 98, 142, 179, 215, 302, 302, 325, 374, 374, 393, 396, 469, 519, 606, 656, 668], "ζ = 1/8*": [16, 35, 51, 63, 63, 66, 91, 101, 129, 149, 169, 206, 306, 329, 348, 367, 371, 386, 393, 472, 524, 580, 640, 656], "ζ = 1/4": [35, 52, 54, 57, 64, 106, 119, 121, 140, 182, 203, 204, 315, 337, 346, 364, 370, 388, 412, 473, 535, 545, 619, 628], "ζ = 3/8*": [42, 52, 55, 57, 63, 106, 118, 134, 141, 159, 260, 263, 325, 335, 344, 356, 360, 383, 441, 467, 531, 545, 598, 601], "ζ = 1/2": [36, 54, 58, 60, 62, 92, 117, 144, 149, 149, 282, 286, 333, 333, 348, 350, 362, 378, 449, 461, 527, 552, 581, 595]}, "(ζ, ζ, 0)": {"ζ = 0": [0, 0, 0, 28, 28, 67, 67, 93, 98, 142, 179, 215, 302, 302, 325, 374, 374, 393, 396, 469, 519, 606, 656, 668], "ζ = 1/6*": [40, 51, 55, 57, 63, 118, 125, 131, 145, 175, 216, 216, 320, 342, 342, 364, 364, 389, 422, 471, 537, 538, 612, 618], "ζ = 1/4": [39, 55, 56, 58, 59, 92, 113, 148, 190, 193, 257, 260, 315, 341, 345, 360, 362, 386, 454, 472, 520, 545, 583, 593], "ζ = 1/3*": [34, 53, 56, 57, 65, 81, 108, 141, 239, 240, 241, 244, 308, 336, 351, 358, 367, 383, 470, 484, 507, 543, 571, 587], "ζ = 1/2": [36, 54, 58, 60, 62, 92, 117, 144, 149, 149, 282, 286, 333, 333, 348, 350, 362, 378, 449, 461, 527, 552, 581, 595]}, "(0, 0, ζ)": {"ζ = 0": [0, 0, 0, 28, 28, 67, 67, 93, 93, 143, 179, 234, 302, 302, 325, 325, 374, 374, 396, 396, 606, 646, 656, 680], "ζ = 1/8*": [4, 4, 22, 27, 27, 68, 68, 93, 93, 137, 184, 233, 303, 303, 324, 324, 375, 375, 396, 396, 606, 646, 656, 680], "ζ = 1/4*": [8, 8, 24, 24, 43, 72, 72, 91, 91, 123, 192, 231, 305, 305, 321, 321, 377, 377, 395, 395, 606, 645, 656, 680], "ζ = 3/8*": [12, 12, 20, 20, 63, 77, 77, 87, 87, 107, 200, 228, 308, 308, 316, 316, 380, 380, 394, 394, 606, 645, 656, 680], "ζ = 1/2": [15, 15, 16, 16, 75, 81, 81, 84, 84, 95, 203, 226, 312, 312, 312, 312, 381, 381, 393, 393, 606, 645, 656, 680]}}, "density_of_states": {"bin_width_cm-1": 40, "percent_of_modes": [3, 18, 8, 8, 5, 3, 4, 2, 14, 10, 1, 6, 1, 6, 5, 3, 1]}, "mean_frequency_cm-1": 280, "mean_frequency_by_element_cm-1": {"Ag": 101, "Y": 179, "Au": 87, "O": 423}, "debye_temperature_of_the_mean_frequency_K": 537, "widest_gap_cm-1": 22, "branch_groups": [{"branches": 12, "range_cm-1": [0, 286], "kinetic_energy_percent": {"Y": 45, "Au": 24, "Ag": 24}}, {"branches": 8, "range_cm-1": [302, 484], "kinetic_energy_percent": {"O": 93}}, {"branches": 4, "range_cm-1": [506, 680], "kinetic_energy_percent": {"O": 95}}], "zero_point_energy_meV_per_atom": 52.1, "vibrational_free_energy_meV_per_atom": {"50 K": 51, "100 K": 47, "200 K": 32, "298 K": 7, "600 K": -106, "1000 K": -312}, "vibrational_entropy_J_per_K_mol_atoms": {"50 K": 4.3, "100 K": 10.1, "200 K": 19.9, "298 K": 27.5, "600 K": 43.2, "1000 K": 55.6}, "isochoric_heat_capacity_J_per_K_mol_atoms": {"50 K": 6.3, "100 K": 10.9, "200 K": 17.4, "298 K": 20.7, "600 K": 23.7, "1000 K": 24.5}, "isochoric_specific_heat_at_298_K_J_per_g_K": 0.302, "mean_on_site_force_constant_N_per_m": {"Ag": 132, "Y": 216, "Au": 176, "O": 184}, "rms_displacement_along_one_axis_at_298_K_Å": {"Ag": 0.139, "Y": 0.091, "Au": 0.104, "O": 0.09}, "rms_displacement_along_one_axis_at_0_K_Å": {"Ag": 0.049, "Y": 0.039, "Au": 0.037, "O": 0.055}, "rms_displacement_by_axis_at_298_K_Å": {"Ag": {"c": 0.082, "perpendicular to c": 0.16}, "Y": {"c": 0.122, "perpendicular to c": 0.07}, "Au": {"c": 0.08, "perpendicular to c": 0.114}, "O": {"c": 0.086, "perpendicular to c": 0.092}}}, "ground_state": {"method": "r²SCAN", "program": "dft", "energy_above_hull_meV_per_atom": 51, "magnetic_order": "none"}, "notes_on_the_results": {"notes": ["The zone's boundary is listed only where a wave doubles the cell. The softest mode there has 47% of its kinetic energy on Au, 39% on Y and 14% on O, and moves the atoms mostly perpendicular to c."]}, "run_times": {"this_property": ["r²SCAN single point, 11 runs (8 atoms, 256 k-points): 11 to 29 s each on 4 vCPUs (AMD EPYC), summing to 4.3 min.", "r²SCAN single point, 49 runs: from 13 s (16 atoms, 128 k-points) to 44 s (32 atoms, 64 k-points) on 16 vCPUs, summing to 23 min.", "r²SCAN DFPT permittivity and Born charges with their ground state (8 atoms, 98 k-points, further k-points of its own for the field's response): 29 s on 4 vCPUs (AMD EPYC).", "phonopy, phonon spectrum and thermal properties from given force constants (8 atoms): 3 s on 4 vCPUs (AMD EPYC).", "phonopy, phonon density of states from given force constants (8 atoms): 2 s on 4 vCPUs (AMD EPYC).", "phonopy, phonon dispersion from given force constants (8 atoms): 2 s on 4 vCPUs (AMD EPYC).", "Together these used 6.5 vCPU-hours."]}}